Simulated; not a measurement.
{"formula": "CsBrF", "space_group": "I4/mmm", "property": "lattice thermal conductivity", "of": {"temperature_K": 300}, "method": {"name": "the phonons' Boltzmann equation with three-phonon, four-phonon and isotope scattering, and wave-like tunnelling between branches, on forces from r²SCAN+rVV10", "program": "The DFT code, phono3py 4.13 and FourPhonon 1.3, with our own scripts for the force constants", "known_error": "In our tests near 300 K, some in PBEsol, crystals that were too anharmonic for this method or had imaginary modes came out at 0.3 to 4 times the measured value."}, "notes": ["The crystal is taken as perfectly ordered, and any mixing of its elements on one kind of site, as in a solid solution, would usually lower the conductivity, and greatly if their masses differ widely.", "Wavevectors q are in the reciprocal axes of the conventional cell.", "The remaining notes are on the crystal's structure and ground state.", "The gap of a halide in r²SCAN+rVV10 is typically 25 to 35% too narrow, by our tests."], "caution": "Some of these results are doubtful; see the notes after them.", "structure": {"cell": {"a": 4.238, "c": 19.89}, "sites": [["Cs", "4e", 0, 0, 0.1697], ["Br", "4e", 0, 0, 0.44], ["F", "4e", 0, 0, 0.3158]], "relaxed_in": "r²SCAN+rVV10", "starting_structure": "a calculated one from the Materials Project"}, "values": {"conductivity_W_per_m_K": null}, "ground_state": {"method": "r²SCAN+rVV10", "program": "dft", "energy_above_hull_meV_per_atom": 0, "magnetic_order": "none"}, "notes_on_the_results": {"notes": ["The conductivity isn't settled, since at 300 K the calculated widths of its phonons are on average 13.0% of their frequencies, and we trust this perturbation theory only up to 8%. The fitted force constants give no imaginary phonon.", "The solution itself came to 1.03 W/(m K), as a mean over directions. That and the figures below may be far off, and count as no values. In our tests, crystals that were too anharmonic mostly came out at 0.4 to 0.9 times their measured conductivities, but CuI at 4 times. The force constants were fitted to the forces in 108 randomly displaced supercells, with Born charges found by perturbation theory with r²SCAN.", "By direction, the solution came to 0.91 W/(m K) in the plane of a and b, and 1.27 along c.", "The heat capacity is 1.34 MJ/(m³ K). In displacements as large as classical thermal motion's, the cubic forces are 29% of the harmonic ones. The strongest bonds set that figure, which says little of a loosely held atom. Over all the modes, most of which carry little heat, the phonons' widths are on average 13.0% of their frequencies. Four-phonon collisions make 17% of the scattering of those that carry the heat.", "Half of the heat is carried by phonons below 28 cm⁻¹, and nine tenths below 70, in a spectrum that reaches 302 and whose widest gap runs from 112 to 138. Half is carried by free paths of over 10 nm, in modes that hold 1.9% of the heat capacity. Half is carried by phonons that are faster than 1.5 km/s, and half by those that live longer than 7.4 ps. These medians follow whichever modes still carry the heat, so more scattering can raise them.", "By frequency, in steps of 20 cm⁻¹ from zero, the shares of the heat are 29, 40, 18, 6, 1, 0, 0, 0 and 2%, with 3% above 180. By branch, counted from the lowest at each wavevector, the first 6 carry 24, 23, 24, 7, 9 and 2%, and the other 12 together 11%.", "These are the 8 modes with the largest shares of the heat on this mesh of 2,166 wavevectors, each with its number of equivalent wavevectors, its frequency, speed and lifetime, and their joint share: branch 3 at q = (1/19, 0, 0), ×4, 11 cm⁻¹, 2.6 km/s, 96 ps, 5.6%; branch 3 at q = (1/19, 0, 1/3), ×8, 22 cm⁻¹, 3.4 km/s, 12 ps, 2.6%; branch 2 at q = (1/19, 1/19, 0), ×4, 7 cm⁻¹, 1.2 km/s, 170 ps, 1.7%; branch 2 at q = (1/19, 0, 1/3), ×8, 11 cm⁻¹, 1.9 km/s, 24 ps, 1.6%; branch 1 at q = (1/19, 1/19, 1/3), ×8, 9 cm⁻¹, 1.2 km/s, 71 ps, 1.6%; branch 3 at q = (1/19, 1/19, 1/3), ×8, 24 cm⁻¹, 3.0 km/s, 11 ps, 1.5%; branch 1 at q = (1/19, 0, 0), ×4, 5 cm⁻¹, 1.1 km/s, 120 ps, 1.4%; branch 3 at q = (2/19, 1/19, 1/3), ×16, 30 cm⁻¹, 2.6 km/s, 7.5 ps, 1.3%. The modes nearest Γ also stand for the longer waves that the mesh misses, so their shares, and those of the lowest frequencies, depend on the mesh. The four-phonon rates are sampled at random, so the lifetime and share of a mode that is scattered mostly that way can be far off.", "It would be 18% higher without four-phonon scattering, the same with one isotope of each element, and the same by relaxation times, which treat every collision as resisting the flow. Tunnelling between modes gives 21% of it, or 0.22 W/(m K), which is left out of the shares of the heat above. Our own correction for the longest sound waves, which phono3py's mesh samples poorly, gives 7% of the conductivity. In grains of 100 nm, whose walls scatter every phonon, it is 0.87 W/(m K), or 84% as much. That includes 0.22 W/(m K) of tunnelling, which was calculated again with the walls' scattering added to the modes' widths. Of the heat in those grains, tunnelling aside, half is carried below 33 cm⁻¹ and nine tenths below 75, and the lowest three branches carry 65%. With tunnelling, the conductivity within such a grain is 0.74 W/(m K) along a, 0.74 along b and 1.15 along c. Tunnelling isn't calculated again for the mean values without four-phonon scattering and with one isotope of each element, but is held at 0.22 W/(m K).", "By the fitted force constants, the lowest optical mode at Γ is 31 cm⁻¹, moving the atoms mostly perpendicular to c, with 74% of its kinetic energy on Cs, 13% on Br and 13% on F; and the lowest mode of the waves that double the cell, at the zone-boundary point q = (0, 0, 1), is 17 cm⁻¹, moving the atoms mostly perpendicular to c, with 75% of its kinetic energy on Cs, 13% on F and 12% on Br. Under 40 cm⁻¹ the fit can be off by tens of cm⁻¹, and can hide a weak instability. A mode can be low because its atoms are heavy, so these shares needn't show which atom is held most loosely.", "At 300 K its phonons are strongly damped. Heat then also shifts their frequencies, which is left out, and can change the value by a third or more.", "A separate calculation of its harmonic spectrum, by frozen waves, found no imaginary mode at its own wavevectors."]}, "run_times": {"this_property": ["Drawing of randomly displaced supercells: 1 s on 4 vCPUs (AMD EPYC).", "r²SCAN+rVV10 single point, 88 runs: from 6 s (18 atoms, 3 k-points) to 23 s (24 atoms, 2×2×2 k-mesh) on 4 vCPUs, summing to 16 min.", "r²SCAN+rVV10 single point, 24 runs (30 atoms): from 5 s to 10 s (both of those: 2×2×2 k-mesh) on 16 vCPUs (AMD EPYC), summing to 3.0 min.", "r²SCAN DFPT permittivity and Born charges with their ground state (6 atoms, 100 k-points, further k-points of its own for the field's response): 11 s on 4 vCPUs (AMD EPYC).", "phono3py and FourPhonon, phonon Boltzmann transport with three-phonon scattering and randomly sampled four-phonon processes, after a fit of force constants to given forces (6 atoms, 2,166 three-phonon q-points): 4.1 min on 16 vCPUs (AMD EPYC).", "Together these used 3.0 vCPU-hours."]}}